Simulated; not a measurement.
{"formula": "VMn2NiP2", "space_group": "Pmc2_1", "property": "plasma frequency and Fermi velocity", "method": {"name": "r²SCAN", "program": "The DFT code and BoltzTraP2 26.3.1", "known_error": "In our tests on 28 metals, its plasma frequencies missed the measured ones by 13% in the median and were mostly too high, most of all in the magnets Fe and FeSn, at 1.7 and 2.6 times the measured."}, "notes": ["BoltzTraP2 interpolated the bands from 546 irreducible k-points. The sums over the Fermi surface are at 300 K, without spin–orbit coupling, averaged over magnetic domains. The plasma frequency is Drude's, unscreened. All electrons are taken to have one mean free path λ, which isn't calculated. Correlations that make electrons heavier are left out.", "These are the figures of the magnetic order that is given, and can change much with that order.", "The remaining notes are on the crystal's structure and ground state.", "A non-collinear magnetic order, of which none was calculated, may be lower.", "r²SCAN can give a metal moments that are too large, or that the real one lacks, and can choose the wrong order.", "r²SCAN's large moments on Mn made several metals' volumes over 5% too large in our tests."], "caution": "Some of these results are doubtful; see the notes after them.", "values": {"plasma_frequency_eV": 0.34, "rms_fermi_velocity_1e5_m_per_s": 0.79, "resistivity_times_mean_free_path_1e-16_ohm_m2": 370, "lowest_plasma_frequency_eV": 0.31, "highest_plasma_frequency_eV": 0.35, "resistivity_times_mean_free_path_along_best_axis_1e-16_ohm_m2": 341, "resistivity_times_mean_free_path_along_worst_axis_1e-16_ohm_m2": 436}, "structure": {"cell": {"a": 3.563, "b": 6.868, "c": 5.994}, "sites": [["V", "2a", 0, 0.0779, 0], ["Mn", "2a", 0, 0.3097, 0.3953], ["Mn", "2b", 0.5, 0.4231, 0.0623], ["Ni", "2b", 0.5, 0.1801, 0.6742], ["P", "2a", 0, 0.3718, 0.7697], ["P", "2b", 0.5, 0.1224, 0.2967]], "relaxed_in": "r²SCAN", "starting_structure": "a calculated one, made by putting other elements into a structure from the Materials Project or the Crystallography Open Database and relaxing it with the learned potential PET-OMat"}, "ground_state": {"method": "r²SCAN", "program": "dft", "energy_above_hull_meV_per_atom": 16, "magnetic_order": "antiferromagnetic"}, "notes_on_the_results": {"notes": ["The plasma frequency is 0.35 eV along b, 0.35 along c and 0.31 along a, with a root mean square of 0.34. On their own k-mesh, these sums have 0.085 states per eV and atom at the Fermi level.", "The resistivity times λ is 341 × 10⁻¹⁶ Ω m² along b, 347 along c and 436 along a, with a harmonic mean of 370.", "In this method it has few carriers, whose number rests on a slight overlap of the bands, so these figures are only rough.", "The remaining notes are on the crystal's structure and ground state.", "In its magnetic order, a distortion strains the crystal by up to 0.4% and shifts atoms by up to 0.04 Å, which is averaged out in the structure that is given.", "The ground state's bands, in r²SCAN, touch or overlap only slightly, and that functional can close a real gap."]}, "run_times": {"this_property": ["r²SCAN single point with band energies, 6 runs (24 atoms, 336 k-points, spin-polarised): from 89 s (bands at 78 k-points) to 5.3 min (bands at 320 k-points) on 16 vCPUs (AMD EPYC), summing to 18 min.", "BoltzTraP2, band interpolation and Boltzmann transport, 3 runs (24 atoms): from 5 s (16 bands, 78 irreducible k-points) to 6 s (18 bands, 546 irreducible k-points) on 4 vCPUs (AMD EPYC), summing to 17 s.", "Together these used 4.9 vCPU-hours."]}}